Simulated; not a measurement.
{"formula": "BiSBr", "space_group": "Pnma", "property": "refractive index and optical absorption", "method": {"name": "r²SCAN+rVV10 by independent particles, moved to HSE06's gap, without excitons, local fields, phonons or spin–orbit coupling", "program": "dft", "known_error": "In our tests on 54 crystals with direct gaps over 1.2 eV, it missed the refractive index measured below the gap by 3% on average, while Abbe numbers were about a quarter too high, and absorption near the edge was often only half the measured."}, "notes": ["If p, d or f levels of Bi form a band edge, spin–orbit coupling mixes them, which can brighten a weak or forbidden transition, though not one that parity forbids, and can shrink the spread between polarisations.", "The onsets share the error of HSE06's gap. In our tests on 56 compounds of Tl, Pb or Bi, HSE06 without spin–orbit coupling missed the measured gap by 0.5 eV on average, and was usually too wide.", "Coordinates of k are in the reciprocal axes of the conventional cell.", "The remaining notes are on the crystal's structure and ground state.", "A crystal with this formula and space group has been made, but this one began from another, predicted structure, and needn't have the same arrangement of atoms.", "Without spin–orbit coupling, the gap in r²SCAN+rVV10 of a compound of Pb, Bi or Po can be far wider than the real one, as it is in PbTe and Bi₂Te₃.", "With spin–orbit coupling a gap in r²SCAN+rVV10 is usually too narrow, so it needn't be nearer the real one than the gap without."], "caution": "Some of these results are doubtful; see the notes after them.", "structure": {"cell": {"a": 10.995, "b": 4.104, "c": 7.745}, "sites": [["Bi", "4c", 0.1399, 0.25, 0.0953], ["S", "4c", 0.3996, 0.25, 0.3702], ["Br", "4c", 0.3838, 0.25, 0.8812]], "relaxed_in": "r²SCAN+rVV10", "starting_structure": "a calculated one from the Open Quantum Materials Database"}, "values": {"refractive_index_at_long_wavelengths": 2.72, "electronic_permittivity": 7.38, "refractive_index_at_589_nm": 2.97, "refractive_index_at_589_nm_by_polarisation": {"along a": 2.93, "along b": 3.04, "along c": 2.94}, "birefringence_at_long_wavelengths": 0.101, "birefringence_at_589_nm": 0.107, "abbe_number": null, "onset_of_direct_absorption_at_1_per_μm_eV": 2.73, "onset_above_band_gap_eV": 0.1, "onset_of_direct_absorption_at_10_per_μm_eV": 3.26, "direct_absorption_at_589_nm_per_μm": 0, "efficiency_of_an_ideal_solar_cell_0.5_μm_thick_by_direct_absorption_percent": 7.9}, "ground_state": {"method": "r²SCAN+rVV10", "program": "dft", "energy_above_hull_meV_per_atom": 16, "magnetic_order": "none"}, "notes_on_the_results": {"notes": ["Every transition is moved up by 0.44 eV, which makes the least direct gap 2.67 eV, as in HSE06. The band gap in HSE06 is 2.63 eV, and without phonons nothing is absorbed between the two.", "The transition across r²SCAN+rVV10's least direct gap, at a point near k = (0.04, 0, 0.21), is weak: its Kane energy 2|p|²/m is 0.02 eV, as a mean over polarisations (0.00 along a, 0.00 along b and 0.07 along c). The first transition at that point whose mean Kane energy is 1 eV or more lies 0.80 eV higher.", "Some polarisation reaches 1 per μm at 2.69 eV, and at 2.94 eV all of them do, a spread of 0.25 eV. By axis, it is first reached at 2.76 eV along a, 2.94 eV along b and 2.69 eV along c.", "Up to 10 eV, the mean ε₂, smoothed by 0.1 eV, has a peak of 16 at 4.8 eV.", "The mean index rises by 0.2519 from 656 to 486 nm, for an Abbe number of 7.8, which doesn't count, since the crystal absorbs at or near those wavelengths.", "Sunlight (AM1.5G) offers 4.7 mA/cm² above the band gap of 2.63 eV, of which a film 500 nm thick on a mirror, with no reflection at its front, absorbs 3.7. With only the radiative loss of a perfect absorber with that gap, a film's efficiency would be 7.9%.", "Spin–orbit coupling, which is left out, narrows the least direct gap by 0.76 eV, and may move the onsets by as much. The absorption at 589 nm could then be much stronger. A solar cell's efficiency could be far from this one.", "The remaining notes are on the crystal's structure and ground state.", "The crystal's relaxation moved far from the starting structure.", "The crystal lies 16 meV per atom above another structure of this formula, one from the Materials Project in space group Pnma too but with its atoms arranged differently."]}, "run_times": {"this_property": ["HSE06 single point with band energies (12 atoms, 32 k-points, bands at 5 k-points): 26 s on 16 vCPUs (Intel Xeon).", "r²SCAN+rVV10 single point with independent-particle optics (12 atoms, 48 k-points, 24-point k-mesh for the optics, 118 bands, k·p interpolation between the k-points): 64 s on 4 vCPUs (Intel Xeon).", "r²SCAN+rVV10 single point with independent-particle optics (12 atoms, 48 k-points, 1 k-point for the optics, 23 empty bands): 34 s on 4 vCPUs (Intel Xeon).", "Together these used 13 vCPU-minutes."]}}